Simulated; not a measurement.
{"material": "amorphous SiO₂/largely crystalline HfO₂ with an oxide layer of 50% Mg and 50% Zr", "family": "dipole layers between amorphous silica and largely crystalline hafnia", "design": {"dopant": "Zr", "codopant": "Mg", "share": 50}, "added_cations_1e14_per_cm2": {"Mg": 3.63, "Zr": 3.63}, "method": "Learned potentials made this structure. NEP89 quenched the two films, and PET-MAD relaxed them, and then, with every mass set to 25 u, melted the middle of the stack at 5000 K, held it at 3200 K for 4.5 ps, cooled it to 1400 K in 9 ps and then to 100 K, and relaxed it. r²SCAN at 500 eV (PAW, Γ point, dipole correction) then relaxed it for up to 12 steps, towards 0.12 eV/Å. Atoms tagged 0 stayed where the potentials put them, and those tagged 2 moved as one body. The undoped stacks' and crystalline oxides' values were calculated beforehand in the DFT code, with the same PAW files. A threshold shift is the vacuum step of a blank, which is the same stack with a layer of HfO₂, less this stack's.", "check_against_measurements": "This method missed its check: for six elements, differences between mean shifts were 0.32 V off, where 0.25 was allowed and predicting no change gives 0.44. That supports a large change's direction, and not its size. The other quantities are unchecked. No measured shift was compared for Zr.", "limits": "There is no silicon channel, gate metal or fixed charge, and the layer was put at the interface by hand. The potentials have no explicit long-range electrostatics. PET-MAD's energies favour large dipoles more than r²SCAN's do, so it probably exaggerates differences between layers. The slab's free faces can set its gap. The melt's height is fixed by an assumed volume for each oxide, which the added thickness mostly repeats.", "note": "This is one small glass. Its step scatters from glass to glass by 0.6 to 1.2 V, depending on the layer, so only the mean of many is a prediction. A state's shares are as the DFT code divides it among the atoms, and another division would give other shares.", "zero_of_the_shifts": "The blank only adds HfO₂ to HfO₂, which should shift nothing, yet its vacuum step lies 0.26 ± 0.05 V from that of the stack with no layer, for an unknown cause. So the zero of these shifts is unsure by about that much, and those from the blank were mostly more negative than the measured ones. This layer's mean shift is negative from the blank and positive from the stack with no layer, so the calculation doesn't show which way it moves a threshold.", "threshold_shift_of_all_cells_V": {"mean": -0.186, "standard_error": 0.068, "cells": 127, "mean_from_the_stack_with_no_layer": 0.075}, "r2SCAN": {"vacuum_step_hafnia_less_silica_eV": -1.829, "slab_gap_eV": 3.554, "highest_filled_state_shares": {"O": 0.93, "Si": 0.04, "Hf": 0.0, "Mg": 0.02, "Zr": 0.01}, "lowest_empty_state_shares": {"O": 0.39, "Si": 0.0, "Hf": 0.6, "Mg": 0.0, "Zr": 0.0}, "threshold_shift_V": 0.203, "largest_force_left_eV_per_angstrom": 1.343, "dopants": {"Mg": {"effective_coordination_number": 4.18, "oxygen_bond_angstrom": 2.024, "share_of_its_oxygens_on_Si": 0.5, "share_of_its_oxygens_on_Hf": 0.5}, "Zr": {"effective_coordination_number": 5.04, "oxygen_bond_angstrom": 2.072, "share_of_its_oxygens_on_Si": 0.47, "share_of_its_oxygens_on_Hf": 0.53}}, "Si_O_Si_bridges": 38, "oxygens_on_one_Si": 19, "O_O_bonds": 0}, "structure_from_the_learned_potentials": {"cell_angstrom": [10.5, 10.5, 29.0], "elements": "O Si O O O O O O O O O O O Si Si Si O O Si Si O O O O Si Si O Si Si O Si O Si O O O O Si O Si Si O O O Si O O O O O Si O O O O O O O Si O Si O Si O O Si Si Si Si O O O O Hf O O O Hf O O O Hf O O Hf O O Hf Hf O O Hf O O O O Hf O O O O Hf Hf O Hf O Hf Hf O Hf O O O Hf O O Hf O O Hf O O O Hf Hf O Hf O O O O Hf Hf O O Hf O O O O O Hf O O Mg O Zr O O Mg Mg Mg O O O O O O O Zr O Zr Zr O", "tags": "10011000111011110011001000001110011011000111110101101001111000011100110012112122211122112221111112212122222121121222112122112111221221122111222111111111111111111111", "positions_angstrom": [[2.874, 10.418, 10.676], [8.002, 7.991, 6.264], [7.133, 3.147, 7.635], [8.227, 6.296, 9.516], [1.411, 6.673, 10.836], [8.863, 3.274, 5.728], [6.727, 7.056, 5.878], [1.797, 2.548, 8.714], [9.779, 5.12, 11.945], [0.59, 8.584, 16.257], [6.095, 7.485, 10.04], [3.029, 1.208, 6.8], [8.74, 0.368, 11.483], [5.413, 10.423, 13.058], [9.73, 3.54, 12.027], [3.85, 8.515, 18.881], [7.755, 9.486, 5.603], [6.931, 1.698, 5.379], [5.356, 6.213, 16.208], [3.146, 9.393, 9.549], [6.109, 5.636, 8.011], [7.339, 0.576, 7.739], [8.269, 2.849, 12.13], [2.779, 5.827, 8.616], [5.842, 5.8, 6.424], [6.678, 1.872, 8.506], [9.803, 2.257, 8.183], [6.895, 0.259, 6.18], [5.972, 5.066, 12.204], [2.344, 2.65, 14.052], [1.25, 3.826, 14.146], [10.271, 7.116, 8.396], [10.006, 3.238, 6.865], [0.41, 9.517, 12.19], [6.389, 0.993, 12.341], [5.298, 10.439, 6.182], [6.296, 4.908, 10.58], [7.619, 1.516, 11.491], [10.113, 4.796, 7.311], [2.876, 5.554, 7.016], [8.895, 7.682, 9.054], [7.14, 1.921, 10.011], [10.302, 3.118, 13.586], [5.042, 6.465, 12.246], [5.09, 7.728, 11.281], [0.071, 2.867, 10.784], [8.03, 8.326, 7.849], [7.339, 5.393, 13.044], [1.516, 6.285, 6.431], [1.614, 7.568, 14.158], [9.985, 10.001, 10.939], [4.183, 9.732, 8.348], [4.146, 7.196, 15.804], [0.881, 2.665, 6.216], [4.234, 6.1, 6.293], [9.306, 8.702, 10.218], [2.593, 8.632, 17.889], [3.674, 7.891, 10.353], [2.299, 7.038, 9.598], [3.01, 3.944, 6.823], [10.464, 6.344, 6.972], [6.355, 4.455, 5.608], [4.367, 0.51, 7.386], [7.477, 1.587, 19.943], [0.263, 0.46, 9.844], [6.643, 6.026, 9.498], [2.219, 2.569, 7.135], [7.271, 3.165, 6.023], [0.376, 2.031, 9.413], [5.159, 3.811, 12.614], [9.401, 7.14, 5.966], [5.075, 1.674, 8.288], [7.308, 7.464, 19.892], [9.11, 10.096, 23.193], [3.919, 2.09, 19.942], [3.838, 4.741, 19.686], [5.61, 8.633, 21.8], [2.518, 1.295, 15.658], [2.11, 0.856, 21.613], [2.111, 3.381, 21.802], [7.361, 0.89, 23.569], [0.131, 3.725, 17.234], [8.91, 9.59, 18.424], [4.305, 2.319, 15.694], [7.36, 7.514, 22.09], [3.859, 6.14, 23.561], [10.37, 4.63, 19.157], [5.462, 5.959, 19.461], [2.111, 10.098, 23.195], [3.862, 8.948, 23.621], [9.108, 0.85, 21.61], [9.331, 0.921, 19.278], [9.325, 2.043, 17.63], [1.674, 4.963, 13.094], [1.057, 4.637, 15.545], [6.363, 10.201, 17.871], [9.15, 1.855, 15.386], [3.861, 0.89, 23.565], [2.111, 8.631, 21.803], [5.554, 2.165, 17.953], [5.611, 6.107, 21.608], [3.929, 3.358, 18.141], [3.86, 2.265, 22.094], [9.11, 3.376, 21.805], [5.611, 4.85, 23.19], [7.357, 3.7, 23.62], [3.859, 7.517, 22.092], [2.163, 0.831, 19.5], [7.359, 8.948, 23.617], [5.668, 0.888, 19.434], [7.152, 4.917, 19.39], [0.362, 3.697, 23.62], [3.821, 10.241, 16.167], [5.611, 10.099, 23.193], [9.112, 8.627, 21.802], [0.358, 6.138, 23.57], [8.867, 5.877, 19.542], [1.239, 6.487, 17.672], [9.114, 6.1, 21.609], [1.796, 5.626, 19.364], [2.105, 6.105, 21.611], [3.861, 3.7, 23.62], [0.677, 10.068, 19.221], [0.259, 8.345, 18.208], [0.36, 7.511, 22.095], [5.263, 9.103, 12.081], [7.326, 8.353, 18.03], [3.993, 9.988, 19.566], [0.361, 8.947, 23.621], [7.36, 6.141, 23.561], [5.925, 5.179, 15.149], [2.11, 4.849, 23.193], [7.359, 2.263, 22.095], [9.582, 6.777, 14.336], [5.274, 7.859, 18.387], [0.361, 2.262, 22.094], [5.61, 3.382, 21.799], [9.024, 4.333, 16.062], [7.207, 1.977, 15.48], [0.343, 7.17, 19.98], [5.613, 0.856, 21.613], [9.111, 4.848, 23.194], [0.358, 0.888, 23.565], [6.823, 7.065, 16.443], [2.274, 10.448, 12.521], [2.034, 4.052, 18.032], [2.717, 8.606, 15.717], [0.489, 1.989, 19.949], [2.667, 1.608, 17.748], [4.273, 2.657, 13.676], [0.57, 6.572, 15.7], [0.095, 9.252, 14.34], [9.324, 0.095, 14.857], [0.681, 2.157, 16.025], [4.932, 5.276, 17.53], [4.002, 0.707, 13.199], [5.969, 10.098, 14.527], [1.976, 8.463, 8.865], [9.047, 7.086, 17.926], [7.917, 5.643, 14.908], [3.557, 7.296, 19.949], [5.741, 0.857, 16.126], [0.573, 6.511, 12.647], [1.856, 10.225, 14.524]]}, "structure_after_r2SCAN": {"cell_angstrom": [10.5, 10.5, 29.0], "elements": "O Si O O O O O O O O O O O Si Si Si O O Si Si O O O O Si Si O Si Si O Si O Si O O O O Si O Si Si O O O Si O O O O O Si O O O O O O O Si O Si O Si O O Si Si Si Si O O O O Hf O O O Hf O O O Hf O O Hf O O Hf Hf O O Hf O O O O Hf O O O O Hf Hf O Hf O Hf Hf O Hf O O O Hf O O Hf O O Hf O O O Hf Hf O Hf O O O O Hf Hf O O Hf O O O O O Hf O O Mg O Zr O O Mg Mg Mg O O O O O O O Zr O Zr Zr O", "tags": "10011000111011110011001000001110011011000111110101101001111000011100110012112122211122112221111112212122222121121222112122112111221221122111222111111111111111111111", "positions_angstrom": [[3.043, 10.418, 10.677], [8.002, 7.991, 6.264], [7.133, 3.147, 7.635], [8.194, 6.322, 9.542], [1.265, 6.581, 10.741], [8.863, 3.274, 5.728], [6.727, 7.056, 5.878], [1.797, 2.548, 8.714], [9.543, 4.755, 11.84], [0.449, 8.234, 16.0], [6.016, 7.374, 10.176], [3.029, 1.208, 6.8], [8.839, 0.349, 11.191], [5.482, 10.057, 13.168], [9.597, 3.181, 11.976], [3.663, 7.984, 18.6], [7.755, 9.486, 5.603], [6.931, 1.698, 5.379], [5.029, 5.568, 15.874], [3.16, 9.366, 9.545], [6.109, 5.636, 8.011], [7.339, 0.576, 7.739], [8.136, 2.501, 12.294], [2.779, 5.827, 8.616], [5.842, 5.8, 6.424], [6.678, 1.872, 8.506], [9.803, 2.257, 8.183], [6.895, 0.259, 6.18], [5.761, 4.746, 11.987], [2.433, 2.39, 13.899], [1.217, 3.452, 13.945], [10.271, 7.116, 8.396], [10.006, 3.238, 6.865], [0.555, 9.65, 12.044], [6.468, 0.336, 12.153], [5.298, 10.439, 6.182], [6.261, 4.749, 10.422], [7.545, 1.246, 11.426], [10.113, 4.796, 7.311], [2.876, 5.554, 7.016], [8.895, 7.682, 9.054], [7.048, 1.897, 10.043], [10.314, 2.704, 13.412], [4.724, 6.079, 12.069], [4.895, 7.484, 11.333], [-0.017, 2.6, 10.749], [8.03, 8.326, 7.849], [7.052, 5.181, 12.904], [1.516, 6.285, 6.431], [1.344, 7.23, 13.923], [10.111, 9.974, 10.786], [4.183, 9.732, 8.348], [3.886, 6.651, 15.496], [0.881, 2.665, 6.216], [4.234, 6.1, 6.293], [9.386, 8.613, 10.246], [2.415, 8.165, 17.611], [3.574, 7.811, 10.336], [2.214, 7.026, 9.566], [3.01, 3.944, 6.823], [10.464, 6.344, 6.972], [6.355, 4.455, 5.608], [4.367, 0.51, 7.386], [7.291, 1.022, 19.674], [0.389, 0.319, 9.603], [6.623, 5.991, 9.502], [2.219, 2.569, 7.135], [7.271, 3.165, 6.023], [0.399, 1.925, 9.336], [5.075, 3.376, 12.277], [9.401, 7.14, 5.966], [5.075, 1.674, 8.288], [7.123, 6.962, 19.564], [8.893, 9.528, 22.897], [3.689, 1.517, 19.673], [3.661, 4.206, 19.448], [5.393, 8.065, 21.504], [2.434, 0.952, 15.436], [1.893, 0.288, 21.317], [1.894, 2.813, 21.506], [7.143, 0.322, 23.273], [-0.017, 3.208, 16.949], [8.689, 9.039, 18.093], [4.09, 2.105, 15.873], [7.142, 6.946, 21.794], [3.641, 5.572, 23.265], [10.155, 4.122, 18.84], [5.243, 5.411, 19.154], [1.893, 9.53, 22.899], [3.644, 8.38, 23.325], [8.891, 0.282, 21.314], [9.116, 0.379, 18.959], [9.138, 1.487, 17.299], [1.554, 4.608, 12.875], [0.932, 4.231, 15.344], [6.188, 9.671, 17.612], [8.894, 1.485, 15.093], [3.643, 0.322, 23.269], [1.893, 8.063, 21.506], [5.453, 1.649, 17.811], [5.394, 5.539, 21.312], [3.733, 2.766, 17.898], [3.643, 1.697, 21.798], [8.893, 2.808, 21.509], [5.393, 4.281, 22.894], [7.14, 3.132, 23.324], [3.641, 6.948, 21.796], [1.941, 0.247, 19.233], [7.142, 8.38, 23.32], [5.48, 0.311, 19.188], [6.958, 4.421, 19.051], [0.144, 3.129, 23.324], [3.722, 9.826, 16.007], [5.394, 9.531, 22.897], [8.894, 8.059, 21.506], [0.14, 5.57, 23.274], [8.671, 5.377, 19.223], [1.063, 6.03, 17.399], [8.896, 5.532, 21.313], [1.612, 5.12, 19.066], [1.887, 5.536, 21.315], [3.644, 3.131, 23.323], [0.424, 9.516, 18.99], [0.03, 7.854, 17.911], [0.142, 6.943, 21.799], [4.922, 8.755, 12.311], [7.112, 7.798, 17.68], [3.8, 9.426, 19.329], [0.144, 8.379, 23.325], [7.142, 5.573, 23.265], [5.47, 4.424, 14.837], [1.892, 4.28, 22.897], [7.142, 1.695, 21.799], [9.358, 6.155, 14.214], [5.074, 7.334, 18.08], [0.143, 1.694, 21.798], [5.393, 2.814, 21.503], [8.844, 3.751, 15.757], [6.92, 1.599, 15.146], [0.103, 6.635, 19.682], [5.396, 0.288, 21.317], [8.893, 4.28, 22.897], [0.141, 0.32, 23.269], [6.537, 6.361, 16.11], [2.437, 10.555, 12.463], [1.848, 3.543, 17.783], [2.571, 8.201, 15.48], [0.265, 1.44, 19.646], [2.401, 1.066, 17.522], [4.577, 2.89, 14.076], [0.386, 6.163, 15.472], [0.111, 9.095, 14.015], [9.187, -0.236, 14.489], [0.549, 1.692, 15.72], [4.647, 4.747, 17.264], [4.286, 0.601, 13.589], [6.127, 9.527, 14.546], [1.936, 8.489, 8.878], [8.834, 6.549, 17.55], [7.716, 5.157, 14.724], [3.34, 6.755, 19.641], [5.548, 0.414, 15.956], [0.392, 6.102, 12.464], [1.897, 9.871, 14.29]]}, "run_times": ["melt and quench of 2 cells with the learned potential PET-MAD, 64 runs (164 atoms): 2,145 to 4,724 s each on 4 vCPUs (AMD EPYC, Intel Xeon).", "r²SCAN relaxation, 127 runs (164 atoms): 98 to 1,416 s each on 16 vCPUs (AMD EPYC, Intel Xeon).", "HSE06 single point, 4 runs (164 atoms): 370 to 740 s each on 16 vCPUs (AMD EPYC, Intel Xeon)."]}